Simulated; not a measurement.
{"material": "amorphous Zr₀.₇Si₀.₃O₂ on Si", "family": "amorphous oxides melted in DFT on cubic channels", "design": {"channel": "Si", "host": "Zr", "guest": "Si", "share": 0.3, "nitrogen": 0}, "what": "band alignment of amorphous Zr₀.₇Si₀.₃O₂ and Si(001), as the mean of 4 stacks", "method": "A stack is periodic, with two abrupt interfaces on Si(001), and has no native oxide, interlayer, hydrogen or fixed charge. The insulator has just enough extra anions to take the electrons of the faces' cut bonds. The insulator was first melted and quenched between the faces by the learned potential PET-MAD. It was melted again by Langevin dynamics in r²SCAN (420 eV, Γ point, steps of 3 fs, every mass set to 25 u), for 3.6 ps at 4500 K, and cooled over 8.1 ps. The channel was held as the potential had left it, and its outer three planes were freed below 1100 K. Then r²SCAN relaxed it for up to about eight steps at one k-point, with the channel's inner planes held, and lined up the two sides by the potentials at their atoms. The insulator's edges are medians over 6 cells of the glass alone, which PET-MAD quenched and r²SCAN relaxed. They are from PBE0 with 1/ε∞ of exact exchange, in one snapshot of PET-MAD's zero-point and 300 K vibrations. The channel's edges are HSE06's at r²SCAN's lattice, with the valence edge raised as spin–orbit coupling raises r²SCAN's. The code is our DFT code, but for the channel's lattice and spin–orbit shift and the glass's ε∞, which are VASP's. The optical permittivity is from r²SCAN in VASP.", "check_against_measurements": {"summary": "This method failed its check, on eight pairs whose measured values were already known, all by internal photoemission in one group. The insulator's conduction edge over the channel's valence edge was 0.46 eV off about its mean miss (root mean square), where 0.35 was asked. The same stacks gave about 0.6 without the DFT melt, and one value for every pair would give 0.22. The edge lay 0.4 eV too low on silicon, on average, with ZrO₂'s 0.9 eV too low, and 0.4 eV too high on Ge and GaAs. Barriers for holes weren't scored. The channel's gap, which the barrier for electrons subtracts, is unchecked, as are the density, the permittivity and the bonds.", "properties": {}}, "caveats": ["The channel's faces keep much of the shape that the potential gave them. In trials, about three quarters of silicon's bonds to the insulator outlasted the DFT melt, and a third of Ge's and GaAs's. A silica-rich glass may melt only in part, as half or more of a silica layer's bonds outlasted it too.", "A stack has a gap if r²SCAN gives it over 0.3 eV at its one k-point. The others are averaged in, and the mean is unsound if they are the majority.", "By our own rule, a cell is partly crystallised if its cations' strongest Bragg peak is over half a perfect crystal's. Glassy ones have 0.15 to 0.4 of it, and some lie between.", "The hybrid's gaps of these glasses can miss those of real films by about 2 eV either way. Silica's is 9.9 eV against a measured 8.9 (Afanas'ev and Stesmans, 2000)."], "against_photoemission": "This very pair wasn't compared. In the check's ZrO₂ on Si, the insulator's conduction edge over the channel's valence edge is 0.56 eV below the median of 3 series of measurements (whose values span 1.0 eV), and the barrier for holes is 0.21 eV above the median of 3 series of measurements (whose values span 0.6 eV). This design may miss by another amount.", "percent_of_stacks_with_a_gap": 100.0, "channel_gap_ev": 1.117, "values": {"electron_barrier_ev": 1.53, "hole_barrier_ev": 3.577, "insulator_gap_ev": 6.225, "density_g_cm3": 4.33, "optical_permittivity": 3.728}, "standard_errors_of_sampling": {"electron_barrier_ev": 0.142, "hole_barrier_ev": 0.151, "insulator_gap_ev": 0.089, "density_g_cm3": 0.065, "optical_permittivity": 0.045}, "standard_deviation_between_stacks_ev": 0.267, "with_the_glass_edges_from": {"r2scan": {"electron_barrier_ev": 0.834, "hole_barrier_ev": 2.455}, "hse06": {"electron_barrier_ev": 1.206, "hole_barrier_ev": 3.193}, "dielectric_dependent_pbe0_at_rest": {"electron_barrier_ev": 1.641, "hole_barrier_ev": 3.71}}, "partly_crystallised_but_counted_with_the_rest": {"stacks": "0 of 4", "cells_of_the_glass": "0 of 6"}, "without_the_dft_melt": {"electron_barrier_ev": null, "hole_barrier_ev": null, "why_null": "On silicon, melts by this potential put the conduction edges of Al₂O₃, AlN and ZrO₂ 0.9 to 1.7 eV below those from internal photoemission, so such melts' barriers are left null where the cations are mostly Al or mostly Zr."}, "definitions": "The barrier for holes is the channel's valence edge less the insulator's, and that for electrons is the insulator's conduction edge less the channel's. By our own rule, the glass's valence edge passes over one filled level for every 20 anions, which in oxides usually puts it 0.2 to 0.7 eV under the highest, and with nitrogen can put it further. Its conduction edge passes over up to as many empty levels that are spread over fewer than ten atoms.", "run_times": ["r²SCAN and HSE06 on the channel's crystal in our DFT code (8 atoms): 26 s on 16 vCPUs (Intel Xeon).", "melt, quench and vibrations of the glass with PET-MAD, 6 runs (102 atoms): 1,764 to 1,959 s each on 4 vCPUs (AMD EPYC).", "r²SCAN relaxation of the glass in our DFT code, 6 runs (102 atoms): 129 to 312 s each on 16 vCPUs (AMD EPYC, Intel Xeon).", "levels of the glass in our DFT code, once with HSE06 and twice with dielectric-dependent PBE0, 6 runs (102 atoms): 191 to 314 s each on 16 vCPUs (AMD EPYC, Intel Xeon).", "melt and quench of the insulator on the channel with PET-MAD, 4 runs (224 atoms): 877 to 1,184 s each on 16 vCPUs (AMD EPYC).", "r²SCAN dynamics of the stack in our DFT code, 156 runs (224 atoms): 461 to 2,457 s each on 16 vCPUs (AMD EPYC, Intel Xeon).", "r²SCAN relaxation of the stack in our DFT code, 8 runs (224 atoms): 127 to 211 s each on 16 vCPUs (AMD EPYC)."]}